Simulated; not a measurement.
{"material": "amorphous LaAlO₃", "defect": "Sn in place of Al", "method": "These results are calculated by density functional theory, in the hybrid HSE06 unless a key names another functional. The film is modelled by 6 periodic cells, with no surface, which were chosen from 8 for a low energy and a wide gap. First the learned potential PET-MAD-S 1.6 quenched them from the melt at about 60 K/ps, with springs to keep hot anions from pairing. r²SCAN then aged each by keeping whichever of over 100 local disturbances lowered it, and r²SCAN+rVV10 relaxed it to zero stress. Plain r²SCAN then relaxed its atoms once more. Each site is a random Al atom of a cell. The film only relaxes about the defect, and isn't melted or annealed with it, so an impurity that was there during growth may be bonded otherwise. Our plane-wave PAW DFT code relaxed each charge at fixed volume and spin, first in r²SCAN (500 eV) from distorted starts and from the neighbouring charges' structures, and then in HSE06 (450 eV) from the best of those, at the k-point (¼, ¼, ¼), with Γ too for the band edges. Spin–orbit coupling and zero-point motion are left out. Charged cells have Kumagai and Oba's correction, and vertical levels that of Gake et al., both in our own code, with the film's dielectric constants from perturbation theory in r²SCAN, at Γ in one to three of its cells.", "known_error": "In our tests, mostly on vacancies, H and main-group guests in oxides and nitrides, a site's thermodynamic level in HSE06 moved by 0.05 eV in VASP at the same structures (root mean square), by 0.2 in a cell four times as large, and by 0.2 with 60% more starts, which moved a mean of six sites by 0.1. Most hardly moved, and a few by 1 eV or more. Those starts moved HSE06's vertical levels by 0.4 eV, and formation energies in both HSE06 and r²SCAN by 0.2, apart from two sites in Si₃N₄. Where we compared them, HSE06's gaps of such cells lay from about 1.5 eV under measured ones (SiO₂ and AlN) to about 1 over (Nb₂O₅), so whether a level near an edge is in a real film's gap isn't settled.", "check_against_measurements": "In HSE06, eleven vertical levels in amorphous oxides were 0.9 eV from measured absorption, photoemission and detrapping energies (root mean square), which misses our bar of 0.6, though an absorption also has the attraction that these leave out. The error in a change was 1.2 eV, against 2.1 for predicting none. HSE06's thermodynamic levels in two silicate glasses failed against redox potentials in melts: under 80% of pairs were in order, and changes were worse than predicting none. A melt compensates each charge and these cells don't, and the errors follow the defect's charge, by about 1 eV for each unit.", "definitions": "A level is the Fermi level at which two relaxed charges are equal in energy, whatever barrier lies between them. A vertical level keeps the atoms of its first charge, and has no attraction between electron and hole. Each method's edges are its own highest filled and lowest empty levels of the same cell with nothing added. They can be tail states, and they and the film's own traps can lie on the miscoordinated atoms that a fast quench leaves. U is the level at which a charge gains an electron less that at which it loses one. It is given only at sites where every carrier is on or beside the defect, and the spin on the Sn changes in both steps with no bond between anions made or broken, so its mean needn't be the difference of the mean levels. A carrier counts as spread if under about half of it lies in a sphere of 15 atoms' volume. So small a cell can't hold a shallow, hydrogen-like state. A state with no unpaired electron is spin-restricted. Each method has its own state of each charge, which is the lowest that it found, except that one with a spread carrier has to be 0.7 eV lower to count, and one with a carrier trapped elsewhere 0.5 eV. Charges that weren't tried can be lower, as the film itself can trap further carriers. A bond is any contact within 0.45 Å of the covalent radii's sum that no third atom bridges at over 80°. Formation energies have the Fermi level at the method's own valence edge, and exchange atoms with grey Sn and fcc Al. They leave out what the glass itself gained, where undoing the defect shows a gain. If the Sn held all the change, its formal valence would be the charge plus 3. An atom's spin or share is that in its Voronoi cell.", "charges_tried": ["+1", "0", "−1"], "site": "3 of 6", "place_angstrom": [7.69, 10.4, 10.29], "bonds_of_the_Al_that_was_there_in_r2scan": "O at 1.74, O at 1.78, O at 1.79, O at 1.82 Å", "the_host_cells_atoms_by_number_of_bonds_in_r2scan": {"Al": {"4": 19, "5": 2}, "La": {"6": 5, "7": 14, "8": 1, "9": 1}, "O": {"3": 23, "4": 38, "5": 2}}, "structure_before_relaxing_made_from_the_r2scan_host": {"lattice_angstrom": [[11.332, 0.289, -0.009], [0.288, 11.696, -0.043], [-0.014, -0.048, 11.391]], "positions_angstrom": {"Al1": [4.22, 6.89, 7.41], "Al2": [6.36, 9.76, 7.39], "Al3": [9.14, 10.61, 2.64], "Al4": [6.61, 5.69, 11.42], "Al5": [6.02, 2.15, 4.17], "Al6": [5.39, 3.03, 1.18], "Al7": [9.27, 9.07, 5.25], "Al8": [6.73, 0.78, 8.24], "Al9": [10.69, 9.24, 0.41], "Al10": [2.46, 10.74, 2.76], "Al11": [7.41, 11.11, 5.25], "Al12": [1.83, 2.21, 9.28], "Al13": [9.64, 5.77, 4.71], "Al14": [2.27, 3.76, 0.57], "Al15": [2.52, 9.67, 0.08], "Al16": [8.37, 2.14, 6.21], "Al17": [0.33, 8.42, 3.4], "Al18": [1.83, 5.72, 2.81], "Al19": [10.42, 1.6, 8.35], "Al20": [4.08, 7.48, 1.73], "La21": [7.16, 7.53, 2.71], "La22": [0.74, 7.24, 6.71], "La23": [10.28, 5.28, 1.05], "La24": [4.07, 8.84, 4.82], "La25": [1.41, 10.44, 8.62], "La26": [11.18, 1.09, 0.65], "La27": [5.16, 8.24, 10.09], "La28": [1.58, 6.44, 10.12], "La29": [5.7, 11.02, 2.06], "La30": [7.32, 6.85, 6.57], "La31": [8.86, 7.44, 9.9], "La32": [4.57, 4.0, 8.62], "La33": [3.71, 0.55, 6.22], "La34": [1.33, 3.65, 6.16], "La35": [4.19, 0.34, 10.24], "La36": [10.05, 4.83, 7.87], "La37": [11.36, 0.13, 5.2], "La38": [4.44, 5.01, 4.81], "La39": [2.5, 2.06, 3.14], "La40": [8.19, 2.7, 10.36], "La41": [8.75, 2.63, 3.09], "O42": [0.9, 5.41, 8.15], "O43": [11.14, 5.66, 5.6], "O44": [5.4, 5.62, 7.05], "O45": [6.68, 6.4, 9.81], "O46": [0.99, 8.23, 8.74], "O47": [1.59, 5.32, 1.06], "O48": [2.4, 3.65, 10.2], "O49": [7.17, 2.9, 5.22], "O50": [5.68, 11.31, 8.11], "O51": [2.44, 10.52, 6.48], "O52": [1.12, 2.66, 1.25], "O53": [5.78, 10.42, 5.69], "O54": [2.11, 4.34, 3.9], "O55": [7.66, 9.73, 2.36], "O56": [4.38, 2.38, 4.61], "O57": [1.89, 9.23, 3.41], "O58": [7.91, 9.44, 6.34], "O59": [3.21, 10.84, 1.17], "O60": [9.77, 1.91, 5.15], "O61": [5.22, 8.37, 7.45], "O62": [3.37, 9.92, 9.95], "O63": [4.96, 8.77, 2.56], "O64": [3.75, 3.53, 1.46], "O65": [8.91, 7.47, 4.58], "O66": [0.89, 0.22, 2.89], "O67": [9.0, 2.55, 7.82], "O68": [10.5, 9.46, 2.22], "O69": [1.67, 1.52, 5.32], "O70": [3.71, 6.55, 9.04], "O71": [6.22, 3.98, 11.37], "O72": [3.38, 6.54, 3.02], "O73": [3.4, 4.09, 6.66], "O74": [10.83, 7.5, 11.33], "O75": [9.23, 0.47, 2.06], "O76": [9.17, 9.74, -0.37], "O77": [10.13, 1.41, 10.04], "O78": [1.7, 0.75, 10.23], "O79": [11.07, 11.86, 7.42], "O80": [11.04, 9.12, 5.07], "O81": [8.59, 5.1, 5.97], "O82": [5.89, 6.99, 4.61], "O83": [8.08, 6.33, 0.85], "O84": [9.42, 4.93, 10.08], "O85": [7.49, 0.6, 6.64], "O86": [9.46, 3.07, 0.93], "O87": [0.76, 9.86, 11.37], "O88": [0.43, 2.48, 8.23], "O89": [7.25, 9.23, 8.97], "O90": [6.58, 0.5, 3.95], "O91": [6.18, 2.37, 8.69], "O92": [3.1, 7.04, 6.08], "O93": [3.8, 11.29, 3.76], "O94": [7.56, 0.32, 9.71], "O95": [3.06, 8.03, 0.41], "O96": [5.42, 6.73, 0.87], "O97": [9.02, 10.65, 4.44], "O98": [5.25, 1.35, 0.69], "O99": [0.45, 6.73, 3.13], "O100": [9.46, 4.92, 3.2], "O101": [3.29, 1.79, 8.36], "O102": [9.52, 7.13, 7.76], "O103": [6.15, 10.3, -0.23], "O104": [6.32, 3.06, 2.68], "Sn105": [7.69, 10.4, 10.29]}}, "gap_in_hse06_ev": 5.32, "gap_in_r2scan_ev": 4.25, "levels": [{"charges": "+1/0", "above_valence_edge_in_hse06_ev": 3.6, "below_conduction_edge_in_hse06_ev": 1.73, "above_valence_edge_in_r2scan_ev": 2.67}, {"charges": "0/−1", "above_valence_edge_in_hse06_ev": 2.74, "below_conduction_edge_in_hse06_ev": 2.58, "above_valence_edge_in_r2scan_ev": 1.97}, {"charges": "+1/−1", "above_valence_edge_in_hse06_ev": 3.17, "below_conduction_edge_in_hse06_ev": 2.15, "above_valence_edge_in_r2scan_ev": 2.32}], "vertical_levels": [{"from_charge": "+1", "to_charge": "0", "above_valence_edge_in_hse06_ev": 5.28, "below_conduction_edge_in_hse06_ev": 0.05}, {"from_charge": "0", "to_charge": "+1", "above_valence_edge_in_hse06_ev": 1.63, "below_conduction_edge_in_hse06_ev": 3.7}, {"from_charge": "0", "to_charge": "−1", "above_valence_edge_in_hse06_ev": 4.61, "below_conduction_edge_in_hse06_ev": 0.71}, {"from_charge": "−1", "to_charge": "0", "above_valence_edge_in_hse06_ev": 1.13, "below_conduction_edge_in_hse06_ev": 4.19}], "u_by_charge_in_hse06_ev": {"0": -0.85}, "states_in_hse06": [{"charge": "+1", "unpaired_electrons": 0, "lowest_of_the_charges_tried_at_fermi_levels": "below 3.17 eV", "formation_energy_in_r2scan_ev": 2.76, "correction_included_in_hse06_ev": 0.25, "bonds_of_the_added_Sn": "O at 1.95, O at 1.96, O at 1.99, O at 2.07, O at 2.16 Å", "other_minima": [{"uncorrected_energy_over_this_in_hse06_ev": 0.15, "unpaired_electrons": 0}], "unpaired_electrons_tried_in_either_method": [0], "starts": {"HSE06": 2, "r²SCAN": 9}, "largest_force_ev_per_angstrom": 0.04, "relaxed_positions_of_atoms_that_moved_over_0.15_angstrom": {"Al3": [9.1, 10.6, 2.41], "Al7": [9.15, 9.01, 5.18], "Al9": [10.82, 9.12, 0.37], "Al11": [7.27, 11.01, 5.25], "La29": [5.54, 11.13, 2.06], "O55": [7.73, 10.05, 1.43], "O60": [9.74, 1.71, 5.12], "O76": [9.49, 9.67, -0.63], "O80": [10.89, 9.24, 5.02], "O90": [6.42, 0.44, 4.01], "O94": [7.49, 0.42, 9.84], "O96": [5.5, 6.75, 1.01], "O97": [8.47, 10.2, 4.05], "O100": [9.61, 4.82, 3.21], "O103": [5.76, 10.31, -0.25], "Sn105": [7.67, 10.39, 10.69]}}, {"charge": "0", "unpaired_electrons": 1, "carriers": "on or beside the defect", "formation_energy_in_r2scan_ev": 5.42, "bonds_of_the_added_Sn": "O at 1.99, O at 2.02, O at 2.08, O at 2.10 Å", "atoms_with_most_spin": [{"atom": "Sn105", "spin": 0.45}, {"atom": "O103", "spin": 0.15, "from_the_added_atom_angstrom": 2.1, "bonds": "Sn at 2.10, La at 2.38, La at 2.39, La at 2.48 Å"}, {"atom": "O94", "spin": 0.12, "from_the_added_atom_angstrom": 2.0, "bonds": "Al at 1.74, Sn at 1.99, La at 2.51 Å"}, {"atom": "O76", "spin": 0.11, "from_the_added_atom_angstrom": 2.0, "bonds": "Al at 1.75, Sn at 2.02, La at 2.44 Å"}], "other_minima": [{"uncorrected_energy_over_this_in_hse06_ev": 0.28, "unpaired_electrons": 1}], "unpaired_electrons_tried_in_either_method": [1], "starts": {"HSE06": 2, "r²SCAN": 21}, "largest_force_ev_per_angstrom": 0.011, "relaxed_positions_of_atoms_that_moved_over_0.15_angstrom": {"Al5": [5.89, 2.25, 4.12], "Al8": [6.71, 0.93, 8.05], "Al9": [10.82, 9.13, 0.52], "Al11": [7.37, 11.38, 5.16], "Al13": [9.66, 5.63, 4.77], "Al16": [8.33, 2.86, 6.11], "La36": [10.19, 4.84, 8.02], "La37": [11.05, 0.35, 5.05], "La41": [8.56, 2.61, 2.97], "O49": [6.9, 3.18, 5.15], "O51": [2.67, 10.4, 6.59], "O53": [5.95, 10.44, 5.66], "O58": [7.99, 9.17, 6.58], "O60": [9.62, 2.18, 5.07], "O64": [3.65, 3.37, 1.34], "O65": [8.89, 7.33, 4.69], "O75": [9.39, 0.43, 2.34], "O76": [9.43, 9.66, -0.39], "O81": [8.69, 4.76, 6.05], "O85": [7.4, 0.88, 6.45], "O89": [7.23, 9.3, 9.15], "O90": [6.59, 0.66, 3.81], "O94": [7.79, 0.48, 9.33], "O97": [8.84, 10.53, 4.49], "O98": [5.34, 1.34, 0.56], "O102": [9.44, 6.98, 7.84], "O103": [5.81, 10.33, -0.21], "O104": [6.16, 3.13, 2.62], "Sn105": [7.76, 10.71, 10.59]}}, {"charge": "−1", "unpaired_electrons": 0, "carriers": "on or beside the defect", "lowest_of_the_charges_tried_at_fermi_levels": "above 3.17 eV", "formation_energy_in_r2scan_ev": 7.4, "correction_included_in_hse06_ev": -0.07, "bonds_of_the_added_Sn": "O at 2.05, O at 2.15, O at 2.21, O at 2.39 Å", "unpaired_electrons_tried_in_either_method": [0, 2], "starts": {"HSE06": 2, "r²SCAN": 32}, "largest_force_ev_per_angstrom": 0.031, "relaxed_positions_of_atoms_that_moved_over_0.15_angstrom": {"Al2": [6.54, 9.76, 7.42], "Al5": [5.93, 2.3, 4.04], "Al6": [5.29, 3.08, 1.07], "Al8": [6.74, 0.91, 7.94], "Al11": [7.33, 11.44, 5.05], "Al13": [9.7, 5.63, 4.76], "Al16": [8.27, 2.91, 6.04], "Al19": [9.64, 1.07, 8.27], "La25": [1.44, 10.52, 8.48], "La28": [1.63, 6.61, 10.13], "La36": [10.24, 4.72, 8.04], "La37": [11.05, 0.4, 5.0], "La40": [8.18, 2.86, 10.31], "La41": [8.59, 2.62, 2.91], "O42": [0.97, 5.53, 8.24], "O49": [6.88, 3.35, 5.03], "O51": [2.73, 10.43, 6.54], "O53": [5.99, 10.44, 5.62], "O58": [8.01, 9.1, 6.57], "O60": [9.54, 2.15, 5.03], "O65": [8.91, 7.32, 4.66], "O67": [8.82, 2.61, 7.75], "O75": [9.41, 0.44, 2.31], "O76": [9.39, 9.71, -0.4], "O77": [9.99, 1.38, 9.96], "O79": [11.03, 11.86, 7.24], "O81": [8.74, 4.75, 6.05], "O85": [7.14, 1.08, 6.25], "O88": [0.51, 2.64, 8.12], "O89": [7.24, 9.32, 9.15], "O90": [6.61, 0.71, 3.68], "O91": [6.14, 2.26, 8.88], "O94": [8.17, 0.1, 8.53], "O97": [8.84, 10.57, 4.49], "O98": [5.06, 1.39, 0.65], "O102": [9.49, 6.94, 7.82], "O103": [5.71, 10.3, -0.18], "O104": [6.23, 3.16, 2.53], "Sn105": [7.86, 10.93, 10.43]}}]}